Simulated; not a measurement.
{"formula": "Ti3MoN4", "space_group": "Pm-3m", "property": "dilute substitutional solute", "of": {"solute": "Cu"}, "method": {"name": "r²SCAN supercell, relaxed in a fixed cell and corrected for its strain", "program": "dft", "known_error": "In pure non-magnetic metals, plain r²SCAN missed 22 measured heats of solution by 0.13 eV on average and up to 0.5, 32 changes of volume by 0.6 Å³ and up to 3.8, with transition metals' the worst, and 18 bindings with a vacancy by 0.07 eV and up to 0.2, and all three heats at saturation were 0.3 to 0.7 eV too high; no compound was checked."}, "notes": ["One atom of Cu took the place of one of Mo or Ti or N in a supercell of 72 atoms that repeats every 9.5 Å, and the atoms were relaxed in the fixed cell. Each of four unlike sites was calculated.", "No site between the atoms was calculated. Each relaxation kept its starting symmetry, so a lower form with less would have been missed. Zero-point motion and the entropy of vibrations are left out.", "An element's sites are numbered in the order in which the structure lists them."], "structure": {"cell": {"a": 4.254}, "sites": [["Ti", "3c", 0, 0.5, 0.5], ["Mo", "1a", 0, 0, 0], ["N", "1b", 0.5, 0.5, 0.5], ["N", "3d", 0.5, 0, 0]], "relaxed_in": "r²SCAN", "starting_structure": "an ordered model of a disordered alloy, made by putting other elements into a structure from the Materials Project or the Crystallography Open Database and relaxing it with the learned potential PET-OMat"}, "values": {"heat_of_solution_from_its_element_eV": null, "heat_of_solution_at_saturation_eV": null, "change_of_volume_Å3_per_solute_atom": null}, "ground_state": {"method": "r²SCAN", "program": "dft", "energy_above_hull_meV_per_atom": 95, "magnetic_order": "none"}, "notes_on_the_results": {"notes": ["With the Cu on Mo, a check fails. The crystal itself has a lower form, into which the defect lets it relax. With the atom put back, the supercell of 72 atoms relaxes to 5 meV per atom under the crystal, or 0.36 eV in all. There Mo has moved furthest, by 0.25 Å, and to within 0.1 Å the space group is R-3. In a metal, so small a gain may come from the sampling of k-points. So the numbers below are only as calculated, and none counts as a value.", "Its heat of solution on Mo is 0.41 eV, counted from fcc Cu (space group Fm-3m). That is for the growth of the host that favours the solute most, with a chemical potential, counted from the element at 0 K, of 0.00 eV for Mo, in equilibrium with solid Mo₅N₆ (structure by analogy) and solid TiN from the Materials Project. It would be 1.64 eV on Ti, 4.19 eV on N2 and 5.30 eV on N1, in the growth that favours each. None of the compounds of Cu that were calculated would form first in that growth, so the heat at saturation is the same. The higher that is, the less dissolves. The host lies 95 meV per atom above its competing phases, which set the chemical potentials. Its own atoms' are on average that much higher, and one element's may be several times that, which would shift the heats.", "Relaxing moves the nearest atoms: 6 N by under 0.01 Å on average. By the cell's stress and the host's bulk modulus, each atom of Cu would shrink the crystal by 0.3 Å³, or 3% of a mean atom's volume. The Cu has next to no moment.", "With the Cu on Ti, a check fails. The crystal itself has a lower form, into which the defect lets it relax. With the atom put back, the supercell of 72 atoms relaxes to 3 meV per atom under the crystal, or 0.24 eV in all. There Mo has moved furthest, by 0.19 Å, and to within 0.1 Å the space group is P-1. In a metal, so small a gain may come from the sampling of k-points. With the Cu on N2, a check fails. The crystal itself has a lower form, into which the defect lets it relax. With the atom put back, the supercell of 72 atoms relaxes to 3 meV per atom under the crystal, or 0.24 eV in all. There Mo has moved furthest, by 0.19 Å, and to within 0.1 Å the space group is P-1. In a metal, so small a gain may come from the sampling of k-points. With the Cu on N1, a check fails. The crystal itself has a lower form, into which the defect lets it relax. With the atom put back, the supercell of 72 atoms relaxes to 5 meV per atom under the crystal, or 0.36 eV in all. There Mo has moved furthest, by 0.25 Å, and to within 0.1 Å the space group is R-3. In a metal, so small a gain may come from the sampling of k-points. That bears on no value, but does on any figure above for that site or pair."]}, "run_times": {"this_property": ["Choice of a supercell: 2 s on 16 vCPUs (AMD EPYC).", "r²SCAN single point, 15 runs: from 18 s (8 atoms, 1,944 k-points) to 3.1 min (72 atoms, 6×6×6 k-mesh) on 16 vCPUs (AMD EPYC), summing to 21 min.", "r²SCAN relaxation in a fixed cell, 8 runs (72 atoms, 3×3×3 k-mesh): from 28 s (7 steps) to 2.1 min (15 steps) on 16 vCPUs, summing to 9.9 min.", "Together these used 8.2 vCPU-hours.", "Its runs, timed or not, include those on the perfect crystal, but not any shared ones behind its elements' energies and its competing phases."]}}